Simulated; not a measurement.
{"formula": "SnSe2", "space_group": "P-3m1", "property": "point defect", "of": {"defect": "interstitial Se"}, "method": {"name": "HSE06 supercell at one k-point, with the atoms held where r²SCAN+rVV10 left them after a search in PBEsol, and corrected for its size", "program": "VASP 6.6.1, with our DFT code for the band gap and the permittivities, and pydefect 0.10.1 for the correction", "known_error": "This sort of defect wasn't checked systematically, but donors' levels deeper than 0.1 eV were 0.3 eV from measured ones on average, and anion vacancies' 0.5 eV."}, "notes": ["Charges from +2 to −2 were calculated, in a supercell of 54 atoms whose images lie 11.5 Å apart. There, at one mean-value k-point, away from Γ, VASP relaxed 20 defect structures with PBEsol, and then, with r²SCAN+rVV10, the best at each charge that the defect held. A relaxation stops, often at its first step in the second functional, once it is predicted to gain under 4 meV more in the first or 8 meV in the second, and that gain is counted. One that runs out of steps may have up to 50 meV left. The size correction (after Kumagai and Oba) uses a static permittivity of 8 to 21 by axis.", "Only the nearest neighbours are listed, so longer bonds may be left out."], "caution": "The crystal's structure or ground state is in some doubt; see the notes after the results.", "values": {"host_band_gap_eV": 1.3, "stable_charges": [2, 0], "transition_levels": [{"charges": "+2/0", "above_valence_band_eV": 0.68, "below_conduction_band_eV": 0.62}]}, "structure": {"cell": {"a": 3.825, "c": 6.232}, "sites": [["Sn", "1a", 0, 0, 0], ["Se", "2d", "1/3", "2/3", 0.2529]], "relaxed_in": "r²SCAN+rVV10", "starting_structure": "a measured one from the Crystallography Open Database"}, "ground_state": {"method": "r²SCAN+rVV10", "program": "our DFT code", "energy_above_hull_meV_per_atom": 0, "magnetic_order": "none"}, "notes_on_the_results": {"notes": ["VASP then ran HSE06 on three of the defect's structures and on the perfect cell, with the atoms held. Those are the states that were stable in r²SCAN or might become so, and the hybrid hasn't tested any other charge. The valence-band top is the perfect cell's highest level, moved by r²SCAN's step from its k-point to the true top, and the gap of 1.3 eV is HSE06's by our DFT code. These values leave out spin–orbit coupling, which narrows the ground state's gap by 0.03 eV.", "As the Fermi level rises through the gap, the defect's charge goes from +2 to 0. (+2/0) lies 0.68 eV above the valence-band top and 0.62 eV below the conduction-band bottom. It takes more than one electron at once (negative U), and there the charge +1 lies 0.25 eV higher. No negative state was found to be stable in the gap.", "Counting from the valence-band top, the study from r²SCAN+rVV10's energies, in the same gap, has (+2/0) at 0.64 eV.", "At a charge of 0, it has 2 Se at 2.48 to 2.55 Å and 1 Sn at 2.56 Å. At a charge of +2, it has 3 Se at 2.36 to 2.72 Å.", "The remaining notes are on the crystal's structure and ground state.", "At its size, the gap in r²SCAN+rVV10 is typically 20 to 40% too narrow, by our tests, and can be under half the real one."]}, "run_times": {"this_property": ["Our DFT code, r²SCAN single point, 2 runs (3 atoms): 4 s (144 k-points) and 5 s (576 k-points) on 4 vCPUs (AMD EPYC).", "Our DFT code, r²SCAN single point with band energies, 4 runs (3 atoms): from 4 s (320 k-points, bands at 36 k-points) to 6 s (320 k-points, bands at 192 k-points) on 4 vCPUs (AMD EPYC), summing to 19 s.", "Our DFT code, HSE06 single point with band energies (3 atoms, 240 k-points, bands at 5 k-points): 42 s on 16 vCPUs (AMD EPYC).", "Our DFT code, r²SCAN DFPT Γ-point phonons, permittivity and Born charges with their ground state (3 atoms, 320 k-points, 320-point k-mesh for the density and further k-points of its own for the field's response): 48 s on 4 vCPUs (AMD EPYC).", "pydefect, finite-size charge corrections, 19 runs: 2 to 3 s each on 4 vCPUs, summing to 39 s.", "Its runs, timed or not, include those on the perfect crystal, and the semilocal search for the defect's structures."]}}